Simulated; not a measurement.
{"formula": "Nb6NiC4", "space_group": "Cmcm", "property": "Bader charges", "method": {"name": "r²SCAN, with Bader's analysis of the density", "program": "our DFT code", "known_error": "In our tests on over 100 crystals, our DFT code's and VASP's mean charges of an element differed by 0.01 e in the median, and by about 0.3 e at most, in perchlorates, where our DFT code's match a calculation with all the electrons."}, "notes": ["Sites are numbered by element in the order of the structure's list, and are given only where an element's atoms differ by 0.05 e or more.", "A Bader charge is not an oxidation state: in a salt it's usually smaller, and in an alloy it also counts how the atoms share the space.", "Our own script averages the atoms' charges, and gives any maximum of the density on a bond between two like atoms of a non-metal or metalloid to those atoms.", "Electrons between the atoms, as in an electride, count as an atom's unless the density has a maximum there."], "values": {"mean_charges_e": {"Nb": 1.49, "Ni": -1.41, "C": -1.87}, "charges_of_unlike_sites_e": {"Nb1": 1.75, "Nb2": 1.12, "Nb3": 1.65, "Nb4": 1.37}, "mean_basin_volumes_Å3": {"Nb": 12.6, "Ni": 17.1, "C": 11.6}}, "structure": {"cell": {"a": 3.193, "b": 10.614, "c": 16.441}, "sites": [["Nb", "4a", 0, 0, 0], ["Nb", "4c", 0, 0.1566, 0.25], ["Nb", "8f", 0, 0.2781, 0.5791], ["Nb", "8f", 0, 0.4588, 0.1542], ["Ni", "4c", 0, 0.8342, 0.25], ["C", "8f", 0, 0.0893, 0.1247], ["C", "8f", 0, 0.3621, 0.0407]], "relaxed_in": "r²SCAN", "starting_structure": "a calculated one from the Alexandria database"}, "ground_state": {"method": "r²SCAN", "program": "our DFT code", "energy_above_hull_meV_per_atom": 16, "magnetic_order": "none"}, "run_times": {"this_property": ["Our DFT code, r²SCAN single point with Bader charges (22 atoms, 441 k-points): 41 s on 16 vCPUs (Intel Xeon)."]}}